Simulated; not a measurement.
{"formula": "La2Rh5B4", "space_group": "Fmmm", "property": "plasma frequency and Fermi velocity", "method": {"name": "r²SCAN", "program": "The DFT code and BoltzTraP2 26.3.1", "known_error": "In our tests on 28 metals, its plasma frequencies missed the measured ones by 13% in the median and were mostly too high, most of all in the magnets Fe and FeSn, at 1.7 and 2.6 times the measured."}, "notes": ["BoltzTraP2 interpolated the bands from 1555 irreducible k-points. The sums over the Fermi surface are at 300 K, without spin–orbit coupling. The plasma frequency is Drude's, unscreened. All electrons are taken to have one mean free path λ, which isn't calculated. Correlations that make electrons heavier are left out."], "values": {"plasma_frequency_eV": 2.68, "rms_fermi_velocity_1e5_m_per_s": 3.38, "resistivity_times_mean_free_path_1e-16_ohm_m2": 24.6, "lowest_plasma_frequency_eV": 1.81, "highest_plasma_frequency_eV": 3.64, "resistivity_times_mean_free_path_along_best_axis_1e-16_ohm_m2": 14.6, "resistivity_times_mean_free_path_along_worst_axis_1e-16_ohm_m2": 43.3}, "structure": {"cell": {"a": 5.52, "b": 10.048, "c": 11.31}, "sites": [["La", "8i", 0, 0, 0.3571], ["Rh", "4a", 0, 0, 0], ["Rh", "8e", 0.25, 0.25, 0], ["Rh", "8f", 0.25, 0.25, 0.25], ["B", "16m", 0, 0.1626, 0.1293]], "relaxed_in": "r²SCAN", "starting_structure": "a measured one from the Crystallography Open Database"}, "ground_state": {"method": "r²SCAN", "program": "dft", "energy_above_hull_meV_per_atom": 0, "magnetic_order": "none"}, "notes_on_the_results": {"notes": ["The plasma frequency is 3.64 eV along b, 2.24 along a and 1.81 along c, with a root mean square of 2.68.", "The resistivity times λ is 14.6 × 10⁻¹⁶ Ω m² along b, 33.3 along a and 43.3 along c, with a harmonic mean of 24.6."]}, "run_times": {"this_property": ["r²SCAN single point with band energies, 8 runs (11 atoms, 7×7×7 k-mesh): from 8 s (bands at 99 k-points) to 49 s (bands at 777 k-points) on 16 vCPUs, summing to 2.6 min.", "BoltzTraP2, band interpolation and Boltzmann transport, 4 runs (11 atoms, 7 bands): from 3 s (240 irreducible k-points) to 13 s (1,555 irreducible k-points) on 4 vCPUs (Intel Xeon), summing to 26 s.", "Together these used 43 vCPU-minutes."]}}